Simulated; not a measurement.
{"formula": "TiSnO4", "space_group": "I4_1md", "property": "quasiparticle band gap", "method": {"name": "G₀W₀ from r²SCAN with the DFT code's correction for the incomplete basis, without phonons or spin–orbit coupling, but for the values that name the coupling", "program": "The DFT code, with the basis correction from", "known_error": "In our tests on 28 compounds of Ti, V or Cr, G₀W₀ from r²SCAN with the basis correction and the self-energy's diagonal alone missed 9 measured band gaps by 0.3 eV on average (by 6% in the median) and by 0.9 at worst, and was too wide in 7 and too narrow in 2. It lay from 0.27 eV below to 2.61 eV above the 19 measured optical gaps, which excitons can lower, and differed from them by 32% in the median. Spin–orbit coupling was included in 24 of those tests."}, "notes": ["For the gap with spin–orbit coupling, each band edge is moved as the coupling moves it in r²SCAN.", "Excitons absorb light below this gap: by some tens of meV in a covalent semiconductor, by up to several tenths of an eV in an oxide, and by 1 to 4 eV where molecular ions or separate groups, such as NO₂⁻ or VO₄³⁻, hold them."], "structure": {"cell": {"a": 6.618, "c": 6.177}, "sites": [["Ti", "4a", 0, 0, 0], ["Sn", "4a", 0, 0, 0.4978], ["O", "8b", 0, 0.1932, 0.7589], ["O", "8b", 0, 0.1965, 0.2363]], "relaxed_in": "r²SCAN", "starting_structure": "a calculated one from the Alexandria database"}, "values": {"band_gap_eV": 3.48, "gap_type": "direct", "valence_top_at": "Γ", "conduction_bottom_at": "Γ", "least_direct_gap_eV": 3.48, "numerical_error_eV": 0.25, "quasiparticle_weight_at_valence_top": 0.74, "quasiparticle_weight_at_conduction_bottom": 0.75, "gap_between_the_same_states_in_r²SCAN_eV": 2.2, "gap_between_the_same_states_with_bare_exchange_eV": 15.0, "band_gap_with_spin_orbit_eV": 3.48, "least_direct_gap_with_spin_orbit_eV": 3.48}, "ground_state": {"method": "r²SCAN", "program": "dft", "energy_above_hull_meV_per_atom": 49, "band_gap_eV": 2.2, "band_gap_with_spin_orbit_eV": 2.2, "magnetic_order": "none"}, "notes_on_the_results": {"notes": ["On 64 k-points, with the screening and the empty bands cut off at 100 eV, G₀W₀'s gap is an unconverged 3.45 eV between the final edge states. Extrapolating the mesh, from 32 and 64 points, changes that by 0.00 eV. The DFT code's own correction for the incomplete basis, taken from two further runs on that finer mesh, one without it and one with it and with the program's own choice of bands and screening cutoff, changes it by +0.04 eV. The numerical error is about ±0.25 eV, mostly from the basis. The basis's share of that error isn't measured for this crystal, but is taken as 40% of the correction, and at least 0.25 eV.", "The compact d levels of Ti converge very slowly with the basis in GW, so where they form a band edge, the gap rests on the DFT code's correction for that basis, and may be off by a few tenths of an eV. Its accuracy isn't established for Ti, where the error may be larger.", "Spin–orbit coupling changes r²SCAN's gap by under 0.02 eV.", "As is usual, this G₀W₀ takes only the self-energy's diagonal, and linearises the quasiparticle equation. The weights Z are from the runs without the basis correction.", "The DFT code gives the quasiparticle levels and their correction for the basis, and our own scripts extrapolate them in k-points and interpolate them onto a denser mesh of k-points.", "The remaining notes are on the crystal's structure and ground state.", "Another structure of this formula, one from the Materials Project in space group Cmmm, lies 24 meV per atom below the crystal."]}, "run_times": {"this_property": ["G₀W₀@r²SCAN quasiparticle energies with their ground state, 2 runs (12 atoms, 357 bands, 100 eV screening cutoff): 33 s (32 k-points) and 78 s (4×4×4 k-mesh) on 4 vCPUs (AMD EPYC).", "G₀W₀@r²SCAN quasiparticle energies without the basis correction, with their ground state (12 atoms, 4×4×4 k-mesh, 357 bands, 100 eV screening cutoff): 2.4 min on 4 vCPUs (Intel Xeon).", "G₀W₀@r²SCAN quasiparticle energies with the basis correction, with their ground state (12 atoms, 4×4×4 k-mesh, 261 bands, 100 eV screening cutoff): 2.7 min on 4 vCPUs (Intel Xeon).", "r²SCAN+SOC single point with band energies (12 atoms, 4×4×4 k-mesh, with a search for the band edges over many further k-points): 10 s on 16 vCPUs (Intel Xeon).", "Together these used 30 vCPU-minutes."]}}